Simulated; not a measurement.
{"material": "amorphous SiO₂/largely crystalline HfO₂ with an oxide layer of 75% W and 25% Sr", "family": "dipole layers between amorphous silica and largely crystalline hafnia", "design": {"dopant": "W", "codopant": "Sr", "share": 25}, "added_cations_1e14_per_cm2": {"Sr": 1.81, "W": 5.44}, "method": "Learned potentials made this structure. NEP89 quenched the two films, and PET-MAD relaxed them, and then, with every mass set to 25 u, melted the middle of the stack at 5000 K, held it at 3200 K for 4.5 ps, cooled it to 1400 K in 9 ps and then to 100 K, and relaxed it. r²SCAN at 500 eV (PAW, Γ point, dipole correction) then relaxed it for up to 12 steps, towards 0.12 eV/Å. Atoms tagged 0 stayed where the potentials put them, and those tagged 2 moved as one body. The undoped stacks' and crystalline oxides' values were calculated beforehand in the DFT code, with the same PAW files. A threshold shift is the vacuum step of a blank, which is the same stack with a layer of HfO₂, less this stack's.", "check_against_measurements": "This method missed its check: for six elements, differences between mean shifts were 0.32 V off, where 0.25 was allowed and predicting no change gives 0.44. That supports a large change's direction, and not its size. The other quantities are unchecked. Measured with Sr alone, in other stacks: the most negative of five caps of unknown dose (Kirsch et al., Applied Physics Letters, 2008), whose shifts were 0.25 to 0.6 V in size (Sivasubramani et al., VLSI Symposium 2007). No measured shift was compared for W.", "limits": "There is no silicon channel, gate metal or fixed charge, and the layer was put at the interface by hand. The potentials have no explicit long-range electrostatics. PET-MAD's energies favour large dipoles more than r²SCAN's do, so it probably exaggerates differences between layers. The slab's free faces can set its gap. The melt's height is fixed by an assumed volume for each oxide, which the added thickness mostly repeats.", "note": "This is one small glass. Its step scatters from glass to glass by 0.6 to 1.2 V, depending on the layer, so only the mean of many is a prediction. A state's shares are as the DFT code divides it among the atoms, and another division would give other shares.", "zero_of_the_shifts": "The blank only adds HfO₂ to HfO₂, which should shift nothing, yet its vacuum step lies 0.26 ± 0.05 V from that of the stack with no layer, for an unknown cause. So the zero of these shifts is unsure by about that much, and those from the blank were mostly more negative than the measured ones.", "threshold_shift_of_all_cells_V": {"mean": -0.501, "standard_error": 0.077, "cells": 128, "mean_from_the_stack_with_no_layer": -0.236}, "r2SCAN": {"vacuum_step_hafnia_less_silica_eV": -1.246, "slab_gap_eV": 2.585, "highest_filled_state_shares": {"O": 0.96, "Si": 0.0, "Hf": 0.02, "W": 0.01, "Sr": 0.01}, "lowest_empty_state_shares": {"O": 0.35, "Si": 0.02, "Hf": 0.01, "W": 0.63, "Sr": 0.0}, "threshold_shift_V": -0.678, "largest_force_left_eV_per_angstrom": 0.076, "dopants": {"Sr": {"effective_coordination_number": 5.41, "oxygen_bond_angstrom": 2.537, "share_of_its_oxygens_on_Si": 0.0, "share_of_its_oxygens_on_Hf": 0.55}, "W": {"effective_coordination_number": 4.83, "oxygen_bond_angstrom": 1.849, "share_of_its_oxygens_on_Si": 0.07, "share_of_its_oxygens_on_Hf": 0.61}}, "Si_O_Si_bridges": 47, "oxygens_on_one_Si": 2, "O_O_bonds": 0}, "structure_from_the_learned_potentials": {"cell_angstrom": [10.5, 10.5, 30.0], "elements": "O O O O O Si O Si O O O O Si O Si O Si O Si O O O O Si O Si Si Si O Si O O O Si O Si Si O Si Si O O Si O O Si O Si O O O O O O O Si Si O O O O Si O O O O O O Si O O Si O O O O Hf O Hf Hf Hf Hf O O O O O O O Hf O O O O O O Hf O Hf Hf O O O O O O Hf O O O O Hf O Hf O O O Hf O Hf O O O O Hf O O O O O Hf Hf Hf O O Hf Hf O O Hf O Hf Hf Hf O O O O O O W O W O O W O O Sr O O W Sr O O W O O W O O O", "tags": "1110100010101001100111111110100100011111110100100011001110100000010000101121112222212122212111212212111121221121212122222211221222121111121121121111111111111111111111111111", "positions_angstrom": [[3.805, 2.132, 9.787], [2.676, 7.782, 9.807], [5.868, 5.828, 11.426], [7.817, 4.798, 7.835], [10.319, 4.01, 11.991], [1.522, 1.25, 6.084], [5.402, 3.393, 7.578], [4.64, 0.647, 6.215], [5.773, 0.201, 12.992], [2.52, 8.545, 5.264], [4.142, 4.837, 9.586], [1.077, 5.396, 6.565], [4.292, 0.677, 9.223], [9.558, 6.74, 7.796], [8.636, 4.002, 6.679], [9.508, 0.938, 9.18], [3.048, 7.768, 11.398], [3.071, 0.876, 5.97], [10.462, 2.067, 8.437], [4.252, 8.768, 11.82], [1.794, 8.312, 12.257], [7.636, 6.768, 9.675], [3.61, 0.946, 12.07], [9.754, 5.35, 11.325], [10.424, 1.34, 11.607], [0.287, 8.207, 11.697], [4.753, 10.309, 11.818], [1.106, 8.886, 5.981], [8.369, 5.778, 12.031], [4.436, 5.568, 5.583], [0.708, 10.421, 5.521], [0.634, 2.902, 9.644], [4.964, 9.688, 5.582], [10.241, 6.297, 6.377], [1.336, 2.779, 5.478], [8.202, 9.166, 12.59], [4.453, 5.12, 11.139], [8.331, 10.319, 11.435], [3.514, 2.41, 11.385], [9.691, 0.239, 10.651], [3.415, 6.218, 11.77], [9.474, 4.94, 9.785], [2.011, 4.146, 6.111], [0.062, 9.35, 10.538], [1.316, 8.785, 7.608], [4.153, 4.334, 8.063], [2.064, 2.93, 11.78], [5.995, 3.208, 6.054], [0.04, 7.7, 5.599], [4.352, 5.691, 7.204], [0.188, 6.664, 11.213], [9.656, 8.475, 12.808], [7.597, 3.036, 5.948], [9.241, 5.176, 5.709], [2.972, 10.242, 9.132], [0.568, 2.779, 11.256], [7.238, 6.64, 11.256], [9.753, 3.099, 7.42], [7.133, 8.073, 11.997], [5.626, 4.54, 5.189], [3.855, 8.33, 7.503], [4.02, 8.399, 5.873], [4.667, 7.1, 5.137], [5.421, 1.825, 5.45], [1.115, 1.322, 7.629], [5.332, 0.082, 10.321], [2.792, 3.655, 7.464], [5.012, 0.698, 7.799], [2.661, 8.774, 8.525], [3.067, 4.83, 5.069], [4.454, 3.662, 11.86], [8.626, 5.834, 8.764], [9.64, 9.241, 16.527], [5.54, 0.26, 21.184], [2.221, 1.964, 24.93], [2.291, 0.238, 21.159], [3.855, 9.235, 20.752], [5.716, 5.501, 21.302], [7.47, 8.361, 24.503], [2.219, 5.775, 23.408], [0.47, 8.362, 24.506], [0.47, 3.111, 24.505], [7.471, 6.888, 23.115], [0.471, 0.217, 19.337], [0.47, 9.613, 22.921], [7.212, 2.886, 19.219], [0.471, 1.64, 23.115], [5.721, 7.216, 24.929], [0.471, 4.363, 22.922], [3.93, 3.848, 20.956], [9.218, 9.655, 24.876], [2.1, 2.911, 20.947], [9.068, 6.603, 17.354], [2.184, 8.193, 21.156], [9.219, 1.964, 24.929], [9.302, 0.188, 21.292], [3.971, 8.361, 24.506], [7.469, 1.639, 23.115], [7.561, 9.294, 20.848], [5.719, 5.775, 23.407], [2.444, 5.841, 17.741], [3.517, 10.233, 18.878], [5.851, 2.948, 21.211], [5.198, 8.726, 14.623], [2.22, 7.215, 24.931], [9.222, 5.489, 21.272], [5.719, 0.526, 23.404], [9.22, 7.214, 24.93], [5.849, 8.25, 20.67], [2.221, 5.428, 21.19], [3.968, 4.361, 22.924], [0.495, 9.339, 20.812], [7.47, 9.612, 22.919], [2.08, 6.67, 19.522], [3.968, 9.611, 22.922], [2.636, 8.776, 16.51], [2.218, 9.656, 24.879], [2.219, 0.526, 23.406], [0.47, 6.889, 23.116], [9.22, 0.526, 23.404], [5.72, 1.965, 24.93], [5.719, 4.407, 24.881], [0.31, 5.354, 19.266], [8.76, 1.446, 17.594], [7.47, 3.111, 24.506], [3.97, 1.639, 23.116], [4.442, 0.344, 15.766], [3.97, 6.888, 23.119], [7.468, 4.362, 22.922], [2.217, 4.406, 24.882], [7.476, 4.263, 20.826], [9.22, 5.776, 23.406], [5.546, 6.549, 19.407], [9.146, 2.964, 20.901], [0.429, 2.736, 19.09], [9.332, 1.44, 19.46], [2.115, 1.544, 19.344], [9.219, 4.404, 24.878], [7.173, 4.843, 14.685], [9.279, 6.725, 19.498], [5.72, 9.657, 24.878], [0.396, 4.045, 20.793], [7.158, 2.434, 16.984], [3.97, 3.111, 24.506], [6.855, 9.525, 16.492], [0.501, 7.911, 19.268], [5.523, 3.689, 17.107], [1.93, 0.947, 17.126], [6.728, 1.454, 15.319], [4.247, 4.965, 19.37], [3.96, 4.631, 17.274], [7.457, 0.402, 19.678], [8.459, 5.455, 15.718], [7.663, 7.241, 15.498], [10.004, 5.283, 14.946], [5.924, 1.578, 19.791], [8.514, 4.045, 16.898], [2.886, 3.234, 17.884], [5.251, 6.383, 14.799], [4.102, 2.064, 19.836], [5.7, 1.25, 18.042], [8.239, 8.394, 16.927], [0.72, 4.167, 17.031], [3.53, 4.796, 15.569], [3.836, 7.681, 19.376], [3.25, 10.28, 17.018], [7.792, 9.681, 14.052], [7.455, 5.706, 19.388], [6.117, 10.232, 14.794], [5.198, 6.24, 17.404], [7.943, 8.365, 18.8], [9.192, 8.141, 21.024]]}, "structure_after_r2SCAN": {"cell_angstrom": [10.5, 10.5, 30.0], "elements": "O O O O O Si O Si O O O O Si O Si O Si O Si O O O O Si O Si Si Si O Si O O O Si O Si Si O Si Si O O Si O O Si O Si O O O O O O O Si Si O O O O Si O O O O O O Si O O Si O O O O Hf O Hf Hf Hf Hf O O O O O O O Hf O O O O O O Hf O Hf Hf O O O O O O Hf O O O O Hf O Hf O O O Hf O Hf O O O O Hf O O O O O Hf Hf Hf O O Hf Hf O O Hf O Hf Hf Hf O O O O O O W O W O O W O O Sr O O W Sr O O W O O W O O O", "tags": "1110100010101001100111111110100100011111110100100011001110100000010000101121112222212122212111212212111121221121212122222211221222121111121121121111111111111111111111111111", "positions_angstrom": [[3.862, 2.102, 9.815], [2.68, 7.756, 9.789], [5.925, 5.792, 11.4], [7.817, 4.798, 7.835], [10.372, 3.975, 11.964], [1.522, 1.25, 6.084], [5.402, 3.393, 7.578], [4.64, 0.647, 6.215], [5.819, -0.013, 13.081], [2.52, 8.545, 5.264], [4.161, 4.81, 9.588], [1.077, 5.396, 6.565], [4.336, 0.648, 9.245], [9.558, 6.74, 7.796], [8.636, 4.002, 6.679], [9.528, 0.931, 9.195], [3.092, 7.73, 11.371], [3.071, 0.876, 5.97], [10.462, 2.067, 8.437], [4.282, 8.737, 11.772], [1.84, 8.257, 12.241], [7.664, 6.774, 9.678], [3.74, 0.943, 12.128], [9.8, 5.309, 11.292], [10.537, 1.291, 11.584], [0.352, 8.15, 11.644], [4.827, 10.256, 11.846], [1.106, 8.886, 5.981], [8.429, 5.753, 12.021], [4.436, 5.568, 5.583], [0.708, 10.421, 5.521], [0.667, 2.896, 9.632], [4.964, 9.688, 5.582], [10.241, 6.297, 6.377], [1.336, 2.779, 5.478], [8.286, 9.102, 12.581], [4.506, 5.095, 11.133], [8.419, 10.297, 11.472], [3.597, 2.384, 11.413], [9.759, 0.206, 10.647], [3.458, 6.183, 11.744], [9.469, 4.911, 9.763], [2.011, 4.146, 6.111], [0.118, 9.309, 10.501], [1.316, 8.785, 7.608], [4.153, 4.334, 8.063], [2.135, 2.898, 11.773], [5.995, 3.208, 6.054], [0.04, 7.7, 5.599], [4.352, 5.691, 7.204], [0.253, 6.609, 11.151], [9.73, 8.392, 12.76], [7.597, 3.036, 5.948], [9.241, 5.176, 5.709], [3.002, 10.227, 9.154], [0.642, 2.749, 11.24], [7.287, 6.615, 11.259], [9.753, 3.099, 7.42], [7.194, 8.054, 11.969], [5.626, 4.54, 5.189], [3.855, 8.33, 7.503], [4.02, 8.399, 5.873], [4.667, 7.1, 5.137], [5.421, 1.825, 5.45], [1.115, 1.322, 7.629], [5.39, 0.06, 10.342], [2.792, 3.655, 7.464], [5.012, 0.698, 7.799], [2.661, 8.774, 8.525], [3.067, 4.83, 5.069], [4.528, 3.648, 11.872], [8.626, 5.834, 8.764], [9.792, 8.798, 16.586], [5.605, -0.255, 21.282], [2.319, 1.428, 25.038], [2.403, -0.284, 21.255], [3.956, 8.73, 20.862], [5.79, 4.981, 21.4], [7.568, 7.826, 24.611], [2.317, 5.24, 23.516], [0.568, 7.827, 24.613], [0.569, 2.575, 24.613], [7.569, 6.353, 23.223], [0.591, -0.282, 19.439], [0.568, 9.077, 23.028], [7.244, 2.463, 19.326], [0.569, 1.104, 23.223], [5.819, 6.681, 25.037], [0.569, 3.827, 23.03], [4.022, 3.348, 21.065], [9.316, 9.12, 24.984], [2.188, 2.402, 21.044], [9.146, 6.177, 17.447], [2.28, 7.676, 21.267], [9.317, 1.428, 25.037], [9.429, -0.336, 21.396], [4.069, 7.826, 24.614], [7.567, 1.103, 23.223], [7.666, 8.797, 20.952], [5.818, 5.239, 23.515], [2.53, 5.363, 17.844], [3.631, 9.729, 18.953], [5.949, 2.434, 21.354], [5.401, 8.346, 14.588], [2.318, 6.679, 25.039], [9.323, 4.98, 21.372], [5.817, -0.01, 23.512], [9.318, 6.679, 25.038], [5.968, 7.745, 20.75], [2.314, 4.91, 21.298], [4.066, 3.825, 23.032], [0.599, 8.828, 20.92], [7.568, 9.076, 23.027], [2.172, 6.172, 19.64], [4.066, 9.076, 23.03], [2.767, 8.276, 16.562], [2.316, 9.121, 24.987], [2.317, -0.01, 23.514], [0.568, 6.354, 23.224], [9.318, -0.009, 23.512], [5.818, 1.43, 25.038], [5.817, 3.871, 24.989], [0.394, 4.864, 19.365], [8.829, 0.986, 17.73], [7.568, 2.575, 24.613], [4.068, 1.103, 23.224], [4.547, -0.12, 15.868], [4.068, 6.352, 23.227], [7.566, 3.826, 23.03], [2.315, 3.87, 24.99], [7.569, 3.784, 20.936], [9.318, 5.24, 23.514], [5.623, 6.044, 19.512], [9.232, 2.463, 20.989], [0.529, 2.245, 19.184], [9.459, 0.935, 19.574], [2.217, 1.053, 19.439], [9.318, 3.869, 24.986], [7.234, 4.489, 14.751], [9.377, 6.242, 19.589], [5.818, 9.121, 24.986], [0.485, 3.543, 20.894], [7.249, 2.009, 17.126], [4.068, 2.575, 24.614], [7.01, 9.143, 16.519], [0.604, 7.42, 19.372], [5.591, 3.22, 17.233], [2.016, 0.435, 17.205], [6.786, 1.104, 15.44], [4.319, 4.462, 19.47], [4.019, 4.139, 17.381], [7.572, -0.016, 19.878], [8.529, 5.049, 15.8], [7.776, 6.848, 15.594], [10.068, 4.86, 15.021], [6.014, 1.098, 19.917], [8.575, 3.631, 16.975], [2.954, 2.736, 17.977], [5.283, 6.019, 15.0], [4.194, 1.574, 19.942], [5.836, 0.742, 18.169], [8.365, 8.006, 17.014], [0.779, 3.694, 17.118], [3.613, 4.317, 15.671], [3.925, 7.183, 19.494], [3.348, 9.786, 17.101], [7.919, 9.523, 14.08], [7.548, 5.261, 19.509], [6.223, 9.898, 14.845], [5.273, 5.765, 17.512], [8.097, 7.99, 18.882], [9.281, 7.627, 21.128]]}, "run_times": ["melt and quench of 2 cells with the learned potential PET-MAD, 64 runs (172 atoms): 2,326 to 5,954 s each on 4 vCPUs (AMD EPYC, Intel Xeon).", "r²SCAN relaxation, 128 runs (172 atoms): 147 to 1,812 s each on 16 vCPUs (AMD EPYC, Intel Xeon).", "HSE06 single point, 4 runs (172 atoms): 486 to 867 s each on 16 vCPUs (AMD EPYC, Intel Xeon)."]}